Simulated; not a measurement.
{"formula": "C10H8O6Zn", "space_group": "C2/c", "property": "spin–orbit splittings at the band edges", "method": {"name": "r²SCAN with spin–orbit coupling", "program": "dft", "known_error": "In our tests on 11 semiconductors with no atom heavier than tellurium, r²SCAN's split-off energies were typically 5% under the measured ones (in Carrier and Wei, arXiv:cond-mat/0403409), while its gaps are usually too narrow, and its spin splittings have had only one test against measurement (Sakano et al., arXiv:1205.3005)."}, "notes": ["The bands, and so the gap, were made self-consistent with spin–orbit coupling, with no atom moved.", "The crystal has an inversion, which with time reversal keeps every level twofold, so no band's spins are split.", "Coordinates of k are in the reciprocal axes of the conventional cell.", "The remaining notes are on the crystal's structure and ground state.", "The gap in r²SCAN+rVV10 is typically 20 to 30% too narrow, by our tests."], "values": {"r²SCAN_gap_without_the_coupling_eV": 2.62, "r²SCAN_gap_with_the_coupling_eV": 2.62, "valence_top_at": "near k = (0.47, 0.03, −0.29)", "conduction_bottom_at": "zone-boundary point k = (0.5, 0.5, −0.5)", "valence_spin_splitting_meV": 0, "valence_spin_splitting_coefficient_α_eV_Å": 0, "conduction_spin_splitting_meV": 0, "conduction_spin_splitting_coefficient_α_eV_Å": 0}, "structure": {"cell": {"a": 16.44, "b": 8.464, "c": 7.261, "beta": 97.66}, "sites": [["Zn", "4e", 0, 0.0859, 0.25], ["H", "8f", 0.0524, 0.3965, 0.018], ["H", "8f", 0.1393, 0.5078, 0.122], ["H", "8f", 0.1533, 0.3256, 0.0046], ["H", "8f", 0.24, 0.0989, 0.7852], ["C", "8f", 0.0965, 0.128, 0.5945], ["C", "8f", 0.1145, 0.3898, 0.0905], ["C", "8f", 0.1741, 0.1936, 0.5405], ["C", "8f", 0.178, 0.2791, 0.3752], ["C", "8f", 0.2461, 0.1662, 0.6613], ["O", "8f", 0.0278, 0.1641, 0.5037], ["O", "8f", 0.1024, 0.0375, 0.7337], ["O", "8f", 0.1077, 0.3055, 0.2583]], "relaxed_in": "r²SCAN+rVV10", "starting_structure": "a measured one from the Crystallography Open Database"}, "ground_state": {"method": "r²SCAN+rVV10", "program": "dft", "energy_above_hull_meV_per_atom": 234, "magnetic_order": "none"}, "notes_on_the_results": {"notes": ["Without the coupling, neither edge is a threefold level that lies clear of the other bands, so no split-off energy is given."]}, "run_times": {"this_property": ["r²SCAN single point, 2 runs (50 atoms): 9 s (24 k-points) and 13 s (80 k-points) on 16 vCPUs (AMD EPYC).", "r²SCAN single point with band energies, 3 runs (50 atoms, 24 k-points): from 9 s (bands at 11 k-points) to 18 s (bands at 66 k-points) on 16 vCPUs (AMD EPYC), summing to 39 s.", "r²SCAN+SOC single point with band energies (50 atoms, 24 k-points, with a search for the band edges over many further k-points): 35 s on 16 vCPUs (AMD EPYC).", "Together these used 26 vCPU-minutes."]}}